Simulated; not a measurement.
{"material": "BaPtCd2", "space_group": "Cmcm (63)", "method": "Plane-wave PAW DFT in our DFT code, on a perfect, fully ordered crystal, which may really be disordered, or stable only at another pressure or temperature. The main method, r²SCAN, relaxed it at 0 K within its space group, and searched its primitive cell for a lower electronic or magnetic state. Its Fermi surface is in r²SCAN, PBEsol, LAK (the meta-GGA of Lebeda, Aschebrock and Kümmel), HSE06 and r²SCAN with spin–orbit coupling, all from that structure and any moments, with no further search. Spin–orbit coupling is left out unless it's named. The interpolated bands were cut into sheets at a row of energies, for a thermal mean at 295 K, and Chambers's formula was summed over the electrons' semiclassical orbits on them, without magnetic breakdown. Except in any section on phonons, the scattering isn't calculated. Every state is assumed to have either the same mean free path λ or the same relaxation time, whose size then cancels from the weak-field Hall coefficient. In r²SCAN, PBEsol, HSE06 and r²SCAN with spin–orbit coupling the sheets are the program's coarser ones, since the run with the usual ones failed. The Hall tensors for assumed scattering in r²SCAN, PBEsol, HSE06 and r²SCAN with spin–orbit coupling, at 295 K, and any bands' parts of them, come instead from further runs, in which our own code summed the weak-field limit of Chambers's formula over the sheets' triangles, with no orbits. Those sheets were cut at the usual accuracy, though in PBEsol, HSE06 and r²SCAN with spin–orbit coupling without the program's optional refinement.", "definitions": "The Hall tensor R is that of E = (R B) × J, and is negative for electrons. Its mean is a third of its trace. The Hall density is 1/|eR|, from that mean, and counts the carriers only for a single round pocket. ρλ is the resistivity times an equal path, and its mean is that of the mean conductivity. The Hall mobility is the size of the mean R over the mean resistivity, so in an anisotropic metal it mixes directions. It's left out where the anisotropy is extreme, or puts it above the mobility for every choice of axes. The ballistic conductance is per area of the named plane. x lies along a, y in the plane of a and b, and z at right angles to both.", "tests": "Our tests, as shares of a Hall tensor's largest component (or of 0.5e-10 m³/C, if that is more), for assumed scattering: in the main method, finer meshes and sheets moved about 4,000 metals' tensors at 0 K by a median 0.3%, about one in 100 by over 10%, and the worst by 56%. Our own sum over the triangles stands in for the orbits where the usual sheets failed, where ρλ differs over tenfold between directions, or where the tensors at 0 and 295 K lie very far apart. In PBEsol, VASP with BoltzTraP2 repeated 131 cells of up to 8 atoms within a median 2.5% for equal paths and 5% for equal times, though a tenth were over about 20% off, and the worst 73%. The finer settings moved the mean transverse magnetoresistance at 100 T nm by a median 0.3% of itself and up to 20%, where it's over 0.001%. HSE06's k-mesh is twice as coarse as the others', and neither it nor the phonons' meshes were tested.", "lab_check": "Our Hall coefficients missed their lab check, which was fixed beforehand for equal paths. In 15 nonmagnetic compounds at room temperature, two of them silicides and none an aluminide, the main method's differed from the measured ones by a median 59%, with one sign wrong, and 5 of 14 elements' signs were wrong too. For equal times the compounds' differed by 57%, with no sign wrong. With the phonons' own scattering they differed by 39%, with no sign wrong, in the 14 that gave a value. Most of the measurements are of films or were read off figures, and three doubtful ones were left out. Other studies of three of our worst misses, which we looked for only afterwards, differ from those used by up to tenfold and lie nearer to ours, so these figures may overstate our errors up to twofold.", "doubts": ["Some of these results are doubtful; see the notes after them."], "with_the_phonons'_scattering": "Its phonons weren't calculated, so its stability is unchecked too.", "Hall_coefficient_at_295_K_for_assumed_scattering_1e-10_m3_C": {"r²SCAN": {"equal_mean_free_paths": {"field along a": 6.67, "field along b": -0.174, "field along c": -1.99, "mean": 1.5}, "equal_relaxation_times": {"field along a": 4.13, "field along b": 3.13, "field along c": -0.418, "mean": 2.28}}, "PBEsol": {"equal_mean_free_paths": {"field along a": 5.92, "field along b": 0.239, "field along c": -2.0, "mean": 1.39}, "equal_relaxation_times": {"field along a": 2.96, "field along b": 3.54, "field along c": -0.612, "mean": 1.96}}, "LAK": {"equal_mean_free_paths": {"field along a": 5.73, "field along b": 0.166, "field along c": -1.43, "mean": 1.49}, "equal_relaxation_times": {"field along a": 4.01, "field along b": 3.11, "field along c": -0.312, "mean": 2.27}}, "HSE06": {"equal_mean_free_paths": {"field along a": 6.08, "field along b": 0.494, "field along c": -2.1, "mean": 1.49}, "equal_relaxation_times": {"field along a": 3.02, "field along b": 3.21, "field along c": -0.234, "mean": 2.0}}, "r²SCAN with spin–orbit coupling": {"equal_mean_free_paths": {"field along a": 6.21, "field along b": -0.089, "field along c": -1.44, "mean": 1.56}, "equal_relaxation_times": {"field along a": 3.58, "field along b": 4.06, "field along c": -0.053, "mean": 2.53}}}, "its_mean_for_equal_paths": {"sign": "All 5 methods with a value have it positive, though they share that assumption.", "range_across_methods_1e-10_m3_C": 0.17, "as_percent_of_their_mean_size": 11.0}, "from_that_mean": {"r²SCAN": {"sign": "as of holes", "Hall_density_1e22_per_cm3": 4.15, "Hall_density_per_atom": 1.09, "Hall_mobility_for_each_nm_of_path_cm2_V_s": 0.761}, "PBEsol": {"sign": "as of holes", "Hall_density_1e22_per_cm3": 4.51, "Hall_density_per_atom": 1.18, "Hall_mobility_for_each_nm_of_path_cm2_V_s": 0.71}, "LAK": {"sign": "as of holes", "Hall_density_1e22_per_cm3": 4.2, "Hall_density_per_atom": 1.1, "Hall_mobility_for_each_nm_of_path_cm2_V_s": 0.756}, "HSE06": {"sign": "as of holes", "Hall_density_1e22_per_cm3": 4.19, "Hall_density_per_atom": 1.1, "Hall_mobility_for_each_nm_of_path_cm2_V_s": 0.784}, "r²SCAN with spin–orbit coupling": {"sign": "as of holes", "Hall_density_1e22_per_cm3": 4.0, "Hall_density_per_atom": 1.05, "Hall_mobility_for_each_nm_of_path_cm2_V_s": 0.759}}, "by_band_in_r²SCAN_for_equal_paths": {"about": "The bands near the Fermi level, upwards in energy, but for those with next to no part. Two that a screw axis sticks together on a face of the zone count as one.", "bands": [{"percent_of_the_conductivity": 47.8, "part_of_the_mean_Hall_coefficient_1e-10_m3_C": 3.92}, {"percent_of_the_conductivity": 52.2, "part_of_the_mean_Hall_coefficient_1e-10_m3_C": -2.42}]}, "magnetoresistance": {"about": "The rise of the resistivity in a field, in % and to no finer than 0.001, for equal paths. It depends only on the field times the path. A mean is over fields and currents along x, y and z. These values have no lab check.", "transverse_mean": {"r²SCAN": {"100 T nm": 3.1, "1000 T nm": 72.0}, "PBEsol": {"100 T nm": 3.1, "1000 T nm": 73.0}, "LAK": {"100 T nm": 3.1, "1000 T nm": 72.0}, "HSE06": {"100 T nm": 3.1, "1000 T nm": 73.0}, "r²SCAN with spin–orbit coupling": {"100 T nm": 2.8, "1000 T nm": 75.0}}, "longitudinal_mean": {"r²SCAN": {"100 T nm": 1.5, "1000 T nm": 24.0}, "PBEsol": {"100 T nm": 1.7, "1000 T nm": 25.0}, "LAK": {"100 T nm": 1.6, "1000 T nm": 24.0}, "HSE06": {"100 T nm": 1.7, "1000 T nm": 25.0}, "r²SCAN with spin–orbit coupling": {"100 T nm": 1.4, "1000 T nm": 23.0}}, "in_r²SCAN_at_100_T_nm": {"field along x": {"current along x": 0.96, "current along y": 5.0, "current along z": 2.2}, "field along y": {"current along x": 1.6, "current along y": 2.7, "current along z": 3.8}, "field along z": {"current along x": 1.2, "current along y": 4.6, "current along z": 0.95}}}, "Fermi_surface": {"r²SCAN": {"rho_lambda_1e-16_ohm_m2": {"along a": 15.3, "along b": 30.5, "along c": 18.7, "mean": 19.7}, "mean_speed_1e5_m_s": 6.16, "ballistic_conductance_1e15_S_m2": {"(001)": 0.382, "(100)": 0.441, "(010)": 0.262, "(110)": 0.427, "(101)": 0.434, "(011)": 0.363, "(111)": 0.42}}, "PBEsol": {"rho_lambda_1e-16_ohm_m2": {"along a": 15.7, "along b": 30.6, "along c": 17.4, "mean": 19.5}, "mean_speed_1e5_m_s": 5.94, "ballistic_conductance_1e15_S_m2": {"(001)": 0.403, "(100)": 0.433, "(010)": 0.263, "(110)": 0.42, "(101)": 0.434, "(011)": 0.377, "(111)": 0.42}}, "LAK": {"rho_lambda_1e-16_ohm_m2": {"along a": 14.8, "along b": 29.9, "along c": 19.3, "mean": 19.7}, "mean_speed_1e5_m_s": 6.14, "ballistic_conductance_1e15_S_m2": {"(001)": 0.372, "(100)": 0.449, "(010)": 0.267, "(110)": 0.434, "(101)": 0.439, "(011)": 0.356, "(111)": 0.426}}, "HSE06": {"rho_lambda_1e-16_ohm_m2": {"along a": 15.0, "along b": 29.0, "along c": 17.6, "mean": 19.0}, "mean_speed_1e5_m_s": 6.87, "ballistic_conductance_1e15_S_m2": {"(001)": 0.401, "(100)": 0.45, "(010)": 0.272, "(110)": 0.437, "(101)": 0.447, "(011)": 0.381, "(111)": 0.434}}, "r²SCAN with spin–orbit coupling": {"rho_lambda_1e-16_ohm_m2": {"along a": 15.5, "along b": 32.7, "along c": 19.7, "mean": 20.6}, "mean_speed_1e5_m_s": 5.85, "ballistic_conductance_1e15_S_m2": {"(001)": 0.361, "(100)": 0.43, "(010)": 0.247, "(110)": 0.415, "(101)": 0.422, "(011)": 0.343, "(111)": 0.408}}}, "at_0_K": {"Hall_coefficient_1e-10_m3_C": {"r²SCAN": {"equal_mean_free_paths": {"field along a": 9.23, "field along b": -0.304, "field along c": -2.81, "mean": 2.04}, "equal_relaxation_times": {"field along a": 4.76, "field along b": 3.01, "field along c": -0.807, "mean": 2.32}}}, "largest_change_of_a_component_with_finer_meshes_and_sheets_in_r²SCAN": {"equal_mean_free_paths": {"1e-10_m3_C": 0.028, "percent_of_the_largest_component": 0.3}, "equal_relaxation_times": {"1e-10_m3_C": 0.009, "percent_of_the_largest_component": 0.2}}}, "copper_calculated_likewise": {"Hall_coefficient_at_295_K_1e-10_m3_C": {"with_the_phonons'_scattering": {"r²SCAN": -0.399, "PBEsol": -0.389, "RPBE": -0.477}, "equal_mean_free_paths": {"r²SCAN": -0.357, "PBEsol": -0.358, "LAK": -0.35, "HSE06": -0.375}, "equal_relaxation_times": {"r²SCAN": -0.452, "PBEsol": -0.453, "LAK": -0.444, "HSE06": -0.472}}, "transverse_magnetoresistance_at_100_T_nm_percent": {"r²SCAN": 0.027, "PBEsol": 0.027, "LAK": 0.027, "HSE06": 0.028}}, "structure_in_r²SCAN": {"conventional_cell": {"lengths_A": [4.4884, 11.2551, 8.2872], "angles_deg": [90.0, 90.0, 90.0]}, "primitive_vectors_A": [[2.2442, -5.6276, 0.0], [2.2442, 5.6276, 0.0], [0.0, 0.0, 8.2872]], "fractional_sites": [["Ba", 0.9426, 0.0574, 0.25], ["Ba", 0.0574, 0.9426, 0.75], ["Pt", 0.2213, 0.7787, 0.25], ["Pt", 0.7787, 0.2213, 0.75], ["Cd", 0.6606, 0.3394, 0.0565], ["Cd", 0.3394, 0.6606, 0.5565], ["Cd", 0.6606, 0.3394, 0.4435], ["Cd", 0.3394, 0.6606, 0.9435]]}, "notes_on_the_results": {"doubts": ["For a field along at least one axis, the Hall coefficient's sign depends on the scattering.", "In r²SCAN its bands' parts of the mean Hall coefficient for equal paths nearly cancel, so unequal scattering could change even its sign.", "In r²SCAN its ρλ differs 2-fold between directions, so a polycrystal's Hall coefficient can lie far from this mean."]}, "run_times": ["r²SCAN relaxation of the crystal, with a search for lower electronic states, in our DFT code (8 atoms): 453 s on 32 vCPUs (AMD EPYC 9755).", "r²SCAN Fermi sheets at 295 K, with their orbits in a magnetic field, in our DFT code, in which at least one calculation stopped for want of memory: 236 s on 16 vCPUs (Intel Xeon).", "r²SCAN Fermi sheets at 295 K, with their orbits in a magnetic field, in our DFT code (8 atoms): 63 s on 16 vCPUs (AMD EPYC).", "r²SCAN Fermi sheets at 0 K, with their orbits in a magnetic field, in our DFT code, 2 runs (8 atoms): 124 to 162 s each on 16 vCPUs (Intel Xeon).", "PBEsol Fermi sheets at 295 K, with their orbits in a magnetic field, in our DFT code, in which at least one calculation stopped for want of memory: 219 s on 16 vCPUs (Intel Xeon).", "PBEsol Fermi sheets at 295 K, with their orbits in a magnetic field, in our DFT code (8 atoms): 50 s on 16 vCPUs (AMD EPYC).", "LAK Fermi sheets at 295 K, with their orbits in a magnetic field, in our DFT code (8 atoms): 208 s on 16 vCPUs (Intel Xeon).", "HSE06 Fermi sheets at 295 K, with their orbits in a magnetic field, in our DFT code, in which at least one calculation stopped for want of memory: 337 s on 16 vCPUs (Intel Xeon).", "HSE06 Fermi sheets at 295 K, with their orbits in a magnetic field, in our DFT code (8 atoms): 127 s on 16 vCPUs (Intel Xeon).", "r²SCAN with spin–orbit coupling Fermi sheets at 295 K, with their orbits in a magnetic field, in our DFT code, in which at least one calculation stopped for want of memory: 220 s on 16 vCPUs (AMD EPYC).", "r²SCAN with spin–orbit coupling Fermi sheets at 295 K, with their orbits in a magnetic field, in our DFT code (8 atoms): 110 s on 16 vCPUs (AMD EPYC).", "r²SCAN Fermi sheets at 295 K, for the sum over their triangles, in our DFT code (8 atoms): 411 s on 16 vCPUs (Intel Xeon).", "PBEsol Fermi sheets at 295 K, for the sum over their triangles, in our DFT code (8 atoms): 33 s on 16 vCPUs (AMD EPYC).", "HSE06 Fermi sheets at 295 K, for the sum over their triangles, in our DFT code (8 atoms): 244 s on 16 vCPUs (Intel Xeon).", "r²SCAN with spin–orbit coupling Fermi sheets at 295 K, for the sum over their triangles, in our DFT code (8 atoms): 150 s on 16 vCPUs (AMD EPYC)."]}